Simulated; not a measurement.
{"formula": "NaZrS2", "space_group": "R-3m", "property": "optical response and colour of a metal", "method": {"name": "r²SCAN", "program": "dft", "known_error": "In our tests on 21 metals, its reflectance near 633 nm missed the measured one by 4 percentage points in the median, but by 19 to 28 in copper, TiN and AuAl₂, and in an earlier test by 38 in VN."}, "notes": ["The spectrum is that of independent particles, without local fields or spin–orbit coupling. The free electrons' damping isn't calculated, but taken as 0.1 eV. The transitions between bands are smeared by 0.1 eV, and their lifetimes, which would smooth peaks and dips, are left out.", "A reflectance is a flat surface's at normal incidence, and the colour is that of its mirror reflection in daylight. They and ε are means over polarisations. The film is free-standing and has that mean ε, and the sunlight is AM1.5G. The sphere is far smaller than the wavelength, and a value for a range is a mean over photon energy. The dip is the lowest clear local minimum from 390 to 750 nm, and its place is only rough.", "The lowest plasmon is taken as the first energy at which ε₁ rises through zero with an ε₂ under 2, or under 5 if that zero is sharp. The strongest peak of energy loss can lie far higher."], "caution": "The crystal's structure or ground state is in some doubt; see the notes after the results.", "structure": {"cell": {"a": 3.676, "c": 20.308}, "sites": [["Na", "3a", 0, 0, 0], ["Zr", "3b", 0, 0, 0.5], ["S", "6c", 0, 0, 0.2421]], "relaxed_in": "r²SCAN", "starting_structure": "a calculated one from the Materials Cloud three-dimensional crystals database, as copied in the data set Massive Atomic Diversity"}, "values": {"unscreened_plasma_energy_of_free_electrons_eV": 3.93, "least_unscreened_plasma_energy_over_polarisations_eV": 1.28, "polarisation_of_plasmon_and_onset": "across c", "lowest_plasmon_eV": 1.81, "interband_onset_eV": 2.59, "width_of_clear_window_above_plasmon_eV": 0.78, "reflectance_percent": {"450 nm": 26, "550 nm": 13, "633 nm": 7, "650 nm": 7}, "permittivity_at_633_nm": {"ε1": 2.9, "ε2": 0.39}, "dip_in_reflectance": {"wavelength_nm": 640, "reflectance_percent": 7}, "interband_ε2": {"0.5 eV": 0.01, "0.75 eV": 0.13, "1 eV": 0.3, "1.25 eV": 0.3, "1.5 eV": 0.26, "2 eV": 0.18, "3 eV": 4.8, "5 eV": 4.9}, "colour_CIELAB": {"L*": 42, "a*": 1, "b*": -25, "C*": 25}, "sunlight_absorbed_by_an_opaque_piece_percent": 60, "daylight_through_a_10_nm_film_percent": 91, "width_of_hyperbolic_range_eV": 1.19, "absorption_of_a_small_sphere_in_water_um2_per_um3": {"400 to 700 nm": 5.9, "700 to 1350 nm": 25}, "mean_interband_ε2_from_800_to_2500_nm": 0.22}, "ground_state": {"method": "r²SCAN", "program": "dft", "energy_above_hull_meV_per_atom": 9, "magnetic_order": "none"}, "notes_on_the_results": {"notes": ["The free electrons' plasma energy is 3.93 eV (4.7 across c and 1.3 along c). The plasmon is given for light polarised across c, where the crystal conducts best. With the transitions between bands, the lowest plasmon lies at 1.81 eV, where that polarisation's ε₁ rises through zero and ε₂, with the free electrons' part, is 0.59. By axis, the lowest plasmons are: 1.81 eV across c and 0.50 eV along c.", "Up to 8 eV, the mean ε₂ of the transitions between bands has local peaks of 0.31 at 1.2 eV, 5.2 at 2.9 eV and 11 at 5.9 eV. For light polarised across c, the ε₂ of the transitions between bands first reaches 1 at 2.59 eV. It stays under 1 from the plasmon up to 2.59 eV, which is a clear window of 0.78 eV.", "At 633 nm, by axis, ε is 1.2 + 0.50i across c and 6.3 + 0.16i along c. Depending on the polarisation, it reflects 1% across c and 18% along c, a contrast of 17 points.", "Between 0.5 and 5 eV, a small sphere of it in water absorbs with its most prominent peak at 1.50 eV, where its cross-section for each volume is 115 μm² per μm³ and ε is −3.4 + 0.92i for the polarisation that absorbs most. The sphere's plasmon needs ε₁ near −3.5 and a small ε₂.", "From 0.55 eV to 1.74 eV the crystal is hyperbolic: ε₁ is negative for one polarisation and positive for another, and in both larger in size than ε₂. The loss matters least at 0.91 eV, where ε is −20 + 3.2i across c and 4.6 + 0.53i along c. Its lower end is set by the positive ε₁, and just beyond it ε is 0.97 + 1.0i along c. Its upper end is set by the negative ε₁, and just beyond it ε is −0.56 + 0.64i across c.", "The remaining notes are on the crystal's structure and ground state.", "Learned potentials relaxed some other structures of this formula and put them higher, and DFT didn't calculate them, so one may still be lower."]}, "run_times": {"this_property": ["r²SCAN single point with independent-particle optics (4 atoms, 864 k-points, 29 empty bands): 3.2 min on 4 vCPUs (AMD EPYC)."]}}